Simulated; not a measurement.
{"material": "amorphous Si₁₇Te₇₀Se₁₃", "nominal_atomic_percent": {"Se": 13.0, "Si": 17.0, "Te": 70.0}, "how_its_cells_were_made": "A learned potential (a NEP) cooled 6 melts of about 100 atoms (starting temperature 1200 K) at 0.7 K/ps, under 0.3 GPa, and another, PET-MAD, annealed them. VASP, in r²SCAN+rVV10 without spin, then relaxed each glass's atoms and volume at 0 K. The melts were cooled under a load, which was chosen to bring six trial glasses near their measured densities. So fast a quench leaves more disorder than a real glass has, and the composition may really crystallise or unmix.", "cell": "Number 4 of 6. One cell's values scatter about the glass's.", "atoms_in_the_cell": {"Se": 13, "Si": 17, "Te": 70}, "structure": {"method": "A learned potential's quench, last relaxed in r²SCAN+rVV10 by our DFT code.", "cubic_cell_side_angstrom": 15.234, "positions_angstrom": {"Se": [[8.78, 0.7, 6.87], [6.29, 5.76, 6.4], [4.79, 0.12, 11.93], [7.49, 3.22, 4.27], [8.49, 10.12, 9.0], [11.56, 2.31, 1.41], [9.01, 8.48, 5.89], [7.64, 7.68, 11.51], [11.53, 2.13, 4.92], [11.82, 8.76, 8.11], [9.19, 15.05, 2.93], [2.37, 2.85, 12.95], [1.99, 0.81, 9.89]], "Si": [[7.91, 10.28, 6.8], [1.61, 8.18, 6.14], [12.17, 8.91, 10.37], [11.28, 0.77, 3.08], [3.32, 14.33, 10.51], [7.18, 2.18, 7.71], [9.56, 8.29, 8.12], [7.46, 14.03, 6.88], [10.66, 6.52, 1.36], [7.79, 4.02, 6.42], [9.36, 8.21, 12.83], [3.5, 1.9, 11.26], [9.12, 14.78, 0.62], [4.44, 10.28, 4.82], [5.96, 4.91, 4.3], [12.22, 3.54, 3.22], [10.99, 6.49, 13.09]], "Te": [[3.16, 1.61, 3.17], [0.36, 7.01, 9.58], [1.84, 6.22, 14.12], [13.99, 3.4, 14.25], [4.85, 3.64, 9.96], [1.33, 10.55, 7.02], [8.78, 5.02, 0.44], [0.89, 14.67, 14.3], [12.15, 10.6, 4.21], [11.29, 14.25, 14.69], [13.34, 14.55, 2.75], [7.94, 12.49, 0.53], [1.31, 3.71, 6.73], [2.16, 12.21, 11.17], [9.77, 8.84, 1.89], [2.44, 11.84, 4.86], [4.34, 12.79, 8.82], [5.51, 14.63, 5.46], [10.68, 14.01, 10.0], [3.52, 4.44, 3.89], [9.96, 4.2, 13.26], [14.64, 4.31, 2.92], [6.02, 10.9, 3.04], [13.69, 12.79, 4.88], [8.83, 6.16, 9.28], [13.97, 0.91, 12.98], [3.82, 9.73, 1.26], [1.09, 4.41, 11.12], [14.19, 14.29, 8.75], [11.87, 13.32, 7.52], [3.34, 8.02, 4.31], [12.46, 6.48, 11.03], [0.79, 14.59, 6.73], [0.56, 8.76, 11.82], [12.28, 2.78, 11.21], [5.45, 9.94, 7.09], [7.01, 13.38, 9.28], [3.79, 11.52, 14.41], [14.24, 10.43, 10.23], [7.5, 12.79, 13.01], [11.11, 5.78, 3.72], [8.83, 12.32, 5.6], [14.23, 5.15, 7.14], [10.11, 4.68, 7.17], [8.06, 8.99, 14.93], [14.96, 12.83, 12.48], [14.52, 2.94, 9.48], [3.79, 7.0, 12.33], [5.31, 2.18, 1.44], [14.02, 9.42, 2.58], [7.43, 2.58, 10.19], [12.59, 6.84, 15.02], [5.38, 14.85, 0.43], [0.87, 12.74, 1.18], [3.3, 14.02, 2.21], [4.81, 1.38, 7.32], [10.6, 1.46, 9.3], [4.41, 5.72, 0.92], [6.0, 6.3, 13.9], [10.77, 10.17, 12.03], [1.26, 8.59, 0.19], [11.01, 11.63, 0.42], [7.85, 1.16, 14.47], [0.6, 2.68, 1.01], [5.83, 10.63, 12.75], [6.56, 6.62, 2.5], [2.67, 6.85, 8.03], [0.18, 1.61, 5.26], [14.68, 7.22, 5.24], [13.81, 10.93, 0.17]]}}, "density": {"method": "The volume that VASP's r²SCAN+rVV10 gave after the learned potential's quench.", "known_error": "It was about 4% under the measured density in 32 chalcogenide glasses and films.", "g_per_cm3": 4.9}, "thermal_conductivity": {"method": "Calculated by the harmonic theory of Allen and Feldman, in r²SCAN+rVV10 without spin, by our plane-wave PAW DFT code. That relaxed the cell's atoms again at its volume, to 0.003 eV/Å, and found its force constants by perturbation theory, at 300 eV and Γ. They were interpolated to 4×4×4 wavevectors. The long-ranged forces of the Born charges are left out in this cell, where the filled and empty levels at that k-point, which may be a defect's, lie within 0.5 eV, and the levels there are smeared by 0.05 eV. A mode's diffusivity sums its couplings to the others by the heat flux, and we gave that sum's delta function a Gaussian's standard deviation of 0.3 meV, which is four spacings of the lower half of the modes. The modes have Bose–Einstein statistics, and the structure is frozen at every temperature. Anharmonicity, the long free paths of sound waves, any electrons' heat and a film's interfaces are left out.", "known_error": "It usually reads low, and it failed its check on changes. For about 35 chalcogenide glasses and films at room temperature, it gave a median of about 0.75 of the measured value, and 0.6 to 1.15 for eight in ten. Most bulk selenides read about 0.7, as did Ge₂Sb₂Te₅, the best-measured film, while one laboratory's films and two Te-rich glasses mostly read high. It followed the changes among bulk Ge–Ga–Se glasses, but among like tellurides it did worse than assuming none. Other temperatures are unchecked, and many such glasses soften or crystallise below 600 K.", "at_300_k_w_per_m_k": 0.116, "along_x_y_and_z_at_300_k_w_per_m_k": [0.11, 0.125, 0.115], "by_temperature_w_per_m_k": {"100 K": 0.11, "150 K": 0.114, "200 K": 0.115, "250 K": 0.116, "300 K": 0.116, "400 K": 0.117, "500 K": 0.117, "600 K": 0.117}}, "run_times": ["r²SCAN+rVV10 relaxation, perturbation theory and Allen–Feldman sums in our DFT code (100 atoms): 3,442 s on 16 vCPUs (AMD EPYC)."]}